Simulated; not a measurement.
{"formula": "Y3CuGeSe7", "space_group": "P6_3", "property": "point defect", "of": {"defect": "Mg on Y's site"}, "method": {"name": "HSE06 supercell at one k-point, with the atoms held where r²SCAN left them after a search in PBEsol, and corrected for its size", "program": "VASP 6.6.1, with our DFT code for the band gap and the permittivities, and pydefect 0.10.1 for the correction", "known_error": "Only two deep acceptors' levels were checked, which were 0.06 and 0.13 eV deeper than measured; it binds localised holes less deeply than our study in r²SCAN, by up to 2 eV in the widest gaps."}, "notes": ["Charges from +1 to −1 were calculated, in a supercell of 48 atoms whose images lie 10.3 Å apart. There, at one mean-value k-point, away from Γ, VASP relaxed eight defect structures with PBEsol, and then, with r²SCAN, the best at each charge that the defect held. A relaxation stops, often at its first step in the second functional, once it is predicted to gain under 4 meV more in the first or 8 meV in the second, and that gain is counted. One that runs out of steps may have up to 50 meV left. The size correction (after Kumagai and Oba) uses a static permittivity of 16.2 to 16.9 by axis.", "Only the nearest neighbours are listed, so longer bonds may be left out.", "The remaining notes are on the crystal's structure and ground state.", "r²SCAN puts Cu's and Ag's filled d levels too high, so such a compound's gap is typically 0.6 to 1.1 eV too narrow, and can close."], "structure": {"cell": {"a": 10.267, "c": 6.18}, "sites": [["Y", "6c", 0.1406, 0.3573, 0], ["Cu", "2a", 0, 0, 0.4282], ["Ge", "2b", "1/3", "2/3", 0.5832], ["Se", "2b", "1/3", "2/3", 0.2038], ["Se", "6c", 0.0938, 0.5724, 0.7456], ["Se", "6c", 0.1064, 0.2615, 0.4491]], "relaxed_in": "r²SCAN", "starting_structure": "a calculated one from the Materials Project"}, "values": {"host_band_gap_eV": 2.06, "stable_charges": [0, -1], "further_charges_may_be_stable": true, "transition_levels": [{"charges": "0/-1", "above_valence_band_eV": 0.32, "below_conduction_band_eV": 1.74}]}, "ground_state": {"method": "r²SCAN", "program": "our DFT code", "energy_above_hull_meV_per_atom": 9, "magnetic_order": "none"}, "notes_on_the_results": {"notes": ["VASP then ran HSE06 on three of the defect's structures and on the perfect cell, with the atoms held. Those are the states that were stable in r²SCAN or might become so, and the hybrid hasn't tested any other charge. The valence-band top is the perfect cell's highest level, moved by r²SCAN's step from its k-point to the true top, and the gap of 2.1 eV is HSE06's by our DFT code.", "As the Fermi level rises through the gap, the defect's charge goes from 0 to −1. (0/−1) lies 0.32 eV above the valence-band top and 1.74 eV below the conduction-band bottom. No positive state was found to be stable in the gap (but no starting structure put a second hole into the first one's distortion).", "Counting from the valence-band top, the study from r²SCAN's energies, in the same gap, has (0/−1) at 0.43 eV. That study's energy at a charge of 0 isn't plain r²SCAN's, whose self-interaction tends to spread a carrier. The trapped hole's energy is taken from its orbital, as calculated in the same structure without that carrier.", "At a charge of −1, it has 7 Se at 2.78 to 3.24 Å and 1 Cu at 3.25 Å, where Y had 7 Se at 2.85 to 3.22 Å and 1 Cu at 3.23 Å. At a charge of 0, with one unpaired electron and 71% of the atoms' spin on one Cu and two Se, it has 7 Se at 2.77 to 3.27 Å, where Y had 7 Se at 2.85 to 3.22 Å and 1 Cu at 3.23 Å (of which 1 Cu is now 3.62 Å away), and lies 0.4 Å off the site.", "With self-interaction taken out, the study in r²SCAN traps a hole 0.43 eV from the valence-band top, at a charge of 0. Methods can differ by half an eV or more on such a carrier, even on one structure."]}, "run_times": {"this_property": ["Our DFT code, r²SCAN single point (24 atoms, 36 k-points): 33 s on 4 vCPUs (AMD EPYC).", "Our DFT code, HSE06 single point with band energies (24 atoms, 45 k-points, bands at 2 k-points): 3.8 min on 32 vCPUs (AMD EPYC).", "Our DFT code, r²SCAN single point with band energies (24 atoms, 45 k-points, bands at 4 k-points): 33 s on 4 vCPUs (AMD EPYC).", "Our DFT code, r²SCAN DFPT Γ-point phonons, permittivity and Born charges with their ground state (24 atoms, 45 k-points, further k-points of its own for the field's response): 3.3 min on 16 vCPUs (AMD EPYC).", "pydefect, finite-size charge corrections, 16 runs: 2 s each on 4 vCPUs, summing to 32 s.", "Its runs, timed or not, include those on the perfect crystal, and the semilocal search for the defect's structures."]}}